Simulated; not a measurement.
{"formula": "SrPbGeO5", "space_group": "C2/c", "property": "refractive index and optical absorption", "method": {"name": "r²SCAN by independent particles, moved to HSE06's gap, without excitons, local fields, phonons or spin–orbit coupling", "program": "dft", "known_error": "In our tests on 54 crystals with direct gaps over 1.2 eV, it missed the refractive index measured below the gap by 3% on average, while Abbe numbers were about a quarter too high, and absorption near the edge was often only half the measured."}, "notes": ["If p, d or f levels of Pb form a band edge, spin–orbit coupling mixes them, which can brighten a weak or forbidden transition, though not one that parity forbids, and can shrink the spread between polarisations.", "The onsets share the error of HSE06's gap. In our tests on 31 oxides and halides of Zn, Cd, Ga, In, Ge, Sn or Sb, HSE06's gap was nearly always narrower than the measured one, by 0.55 eV on average.", "The remaining notes are on the crystal's structure and ground state.", "The gap in r²SCAN is typically 20 to 30% too narrow, by our tests."], "structure": {"cell": {"a": 7.026, "b": 9.586, "c": 7.42, "beta": 113}, "sites": [["Sr", "4e", 0, 0.3414, 0.25], ["Pb", "4a", 0, 0, 0], ["Ge", "4e", 0, 0.6846, 0.25], ["O", "4e", 0, 0.0895, 0.25], ["O", "8f", 0.1128, 0.2119, 0.6214], ["O", "8f", 0.1734, 0.4305, 0.9237]], "relaxed_in": "r²SCAN", "starting_structure": "a calculated one from the Alexandria database"}, "values": {"refractive_index_at_long_wavelengths": 1.95, "electronic_permittivity": 3.81, "refractive_index_at_589_nm": 2.02, "refractive_index_at_589_nm_by_polarisation": {"nearly perpendicular to the bc plane": 1.98, "along b": 2.02, "at 5° from c": 2.04}, "birefringence_at_long_wavelengths": 0.057, "birefringence_at_589_nm": 0.058, "abbe_number": 18, "onset_of_direct_absorption_at_1_per_μm_eV": 3.34, "onset_above_band_gap_eV": 0.52, "onset_of_direct_absorption_at_10_per_μm_eV": 3.84, "direct_absorption_at_589_nm_per_μm": 0, "efficiency_of_an_ideal_solar_cell_0.5_μm_thick_by_direct_absorption_percent": 1.7}, "ground_state": {"method": "r²SCAN", "program": "dft", "energy_above_hull_meV_per_atom": 0, "magnetic_order": "none"}, "notes_on_the_results": {"notes": ["Every transition is moved up by 1.01 eV, which makes the least direct gap 3.11 eV, as in HSE06. The band gap in HSE06 is 2.82 eV, and without phonons nothing is absorbed between the two.", "The transition across r²SCAN's least direct gap, at Γ, is forbidden or nearly so: its Kane energy 2|p|²/m is under 0.01 eV. The first transition at that point whose mean Kane energy is 1 eV or more lies 0.19 eV higher.", "Some polarisation reaches 1 per μm at 3.30 eV, and at 3.56 eV all of them do, a spread of 0.26 eV. The first polarisation lies at 53° from a and the last along b, 90° apart.", "Up to 10 eV, the mean ε₂, smoothed by 0.1 eV, has peaks of 2.4 at 4.8 eV, 3.8 at 7.9 eV and 3.5 at 9.5 eV.", "Sunlight (AM1.5G) offers 2.9 mA/cm² above the band gap of 2.82 eV, of which a film 500 nm thick on a mirror, with no reflection at its front, absorbs 0.7 by direct transitions. With only the radiative loss of a perfect absorber with that gap, a film's efficiency would be 1.7%."]}, "run_times": {"this_property": ["HSE06 single point with band energies (16 atoms, 45 k-points, bands at 6 k-points): 30 s on 16 vCPUs (AMD EPYC).", "r²SCAN single point with independent-particle optics (16 atoms, 84 k-points, 128 bands, k·p interpolation between the k-points): 67 s on 4 vCPUs (AMD EPYC).", "r²SCAN single point with independent-particle optics (16 atoms, 84 k-points, 1 k-point for the optics, 34 empty bands): 29 s on 4 vCPUs (Intel Xeon).", "Together these used 14 vCPU-minutes."]}}